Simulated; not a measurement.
{"formula": "Li3TlTiS4", "space_group": "P-43m", "property": "point defect", "of": {"defect": "Tl on Li's site"}, "method": {"name": "HSE06 supercell at one k-point, with the atoms held where r²SCAN+rVV10 left them after a search in PBEsol, and corrected for its size", "program": "VASP 6.6.1, with our DFT code for the band gap and the permittivities, and pydefect 0.10.1 for the correction"}, "notes": ["Charges from +2 to 0 were calculated, in a supercell of 54 atoms whose images lie 10.5 Å apart. There, at one mean-value k-point, away from Γ, VASP relaxed ten defect structures with PBEsol, and then, with r²SCAN+rVV10, the best at each charge that the defect held. A relaxation stops, often at its first step in the second functional, once it is predicted to gain under 4 meV more in the first or 8 meV in the second, and that gain is counted. One that runs out of steps may have up to 50 meV left. The size correction (after Kumagai and Oba) uses a static permittivity of 7.6.", "Only the nearest neighbours are listed, so longer bonds may be left out.", "In such a compound of Tl, HSE06's gap may be too wide as well as too narrow, and the levels' depths err with it.", "The remaining notes are on the crystal's structure and ground state.", "The gap in r²SCAN+rVV10 is typically 20 to 30% too narrow, by our tests."], "caution": "Some of these results are doubtful; see the notes after them.", "structure": {"cell": {"a": 6.075}, "sites": [["Li", "3c", 0, 0.5, 0.5], ["Tl", "1a", 0, 0, 0], ["Ti", "1b", 0.5, 0.5, 0.5], ["S", "4e", 0.2869, 0.2869, 0.2869]], "relaxed_in": "r²SCAN+rVV10", "starting_structure": "a calculated one, made by putting other elements into a structure from the Materials Project or the Crystallography Open Database and relaxing it with the learned potential PET-OMat"}, "values": {"host_band_gap_eV": 3.6, "stable_charges": null, "transition_levels": [{"charges": "+2/0", "above_valence_band_eV": null, "below_conduction_band_eV": null}]}, "ground_state": {"method": "r²SCAN+rVV10", "program": "our DFT code", "energy_above_hull_meV_per_atom": 75, "magnetic_order": "none"}, "notes_on_the_results": {"notes": ["VASP then ran HSE06 on three of the defect's structures and on the perfect cell, with the atoms held. Those are the states that were stable in r²SCAN or might become so, and the hybrid hasn't tested any other charge. The valence-band top is the perfect cell's highest level, moved by r²SCAN's step from its k-point to the true top, and the gap of 3.6 eV is HSE06's by our DFT code. These values leave out spin–orbit coupling, which narrows the ground state's gap by 0.07 eV.", "The study in r²SCAN has these doubts. At a charge of +2, but for the move of the valence-band top to HSE06's, holes are bound hardly more deeply than in the perfect crystal, if at all, and may lie on the host. So that charge isn't counted. Whether a charge more positive than 0 is stable isn't known, since that turns on an energy that this method can't give. The hybrid ran only on its structures, so a level beside a charge of +2 isn't settled here either.", "As the Fermi level rises through the gap, the defect's charge seems to go from +2 to 0. (+2/0) isn't settled, and came out 0.96 eV above the valence-band top and 2.64 eV below the conduction-band bottom. It takes more than one electron at once (negative U), and there the charge +1 lies 0.17 eV higher. No negative state was found to be stable in the gap.", "Counting from the valence-band top, the study from r²SCAN+rVV10's energies, in the same gap, has (+2/0) at 0.81 eV. Not all of that study's levels are settled.", "At a charge of +2, it has 4 S at 2.57 Å and 2 Ti at 3.06 Å, where Li had 4 S at 2.53 Å and 2 Ti at 3.04 Å. At a charge of 0, it has 4 S at 2.98 to 3.12 Å, 2 Ti at 3.52 Å and 2 Tl at 3.53 to 3.56 Å, where Li had 4 S at 2.53 Å and 2 Ti at 3.04 Å, and lies 1.1 Å off the site, and 2 S atoms have moved 1.0 Å away from the defect's site.", "No run was made at a negative charge, since the search stops where PBEsol shows no level of the defect's own for more electrons, so such a state isn't ruled out."], "on_the_method": {"known_error": "This sort of defect wasn't checked systematically, but donors' levels deeper than 0.1 eV were 0.3 eV from measured ones on average, and anion vacancies' 0.5 eV."}}, "run_times": {"this_property": ["Our DFT code, r²SCAN single point, 2 runs (9 atoms): 7 s (256 k-points) and 8 s (54 k-points) on 4 vCPUs (AMD EPYC).", "Our DFT code, r²SCAN single point with band energies, 3 runs (9 atoms): from 8 s (54 k-points, bands at 19 k-points) to 8 s (5×5×5 k-mesh, bands at 4 k-points) on 4 vCPUs, summing to 24 s.", "Our DFT code, HSE06 single point with band energies, 2 runs (9 atoms, 54 k-points): 23 s (bands at 2 k-points) and 30 s (bands at 1 k-point) on 16 vCPUs (Intel Xeon).", "Our DFT code, r²SCAN DFPT Γ-point phonons, permittivity and Born charges with their ground state (9 atoms, 5×5×5 k-mesh, further k-points of its own for the field's response): 20 s on 16 vCPUs (Intel Xeon).", "pydefect, finite-size charge corrections, 10 runs: 1 to 3 s each on 4 vCPUs (AMD EPYC), summing to 20 s.", "Its runs, timed or not, include those on the perfect crystal, and the semilocal search for the defect's structures."]}}